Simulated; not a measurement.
{"formula": "Li2RhCl6", "space_group": "P2_1/c", "property": "Bader charges", "method": {"name": "r²SCAN, with Bader's analysis of the density", "program": "our DFT code", "known_error": "In our tests on over 100 crystals, our DFT code's and VASP's mean charges of an element differed by 0.01 e in the median, and by about 0.3 e at most, in perchlorates, where our DFT code's match a calculation with all the electrons."}, "notes": ["Sites are numbered by element in the order of the structure's list, and are given only where an element's atoms differ by 0.05 e or more.", "A Bader charge is not an oxidation state: in a salt it's usually smaller, and in an alloy it also counts how the atoms share the space.", "Our own script averages the atoms' charges, and gives any maximum of the density on a bond between two like atoms of a non-metal or metalloid to those atoms.", "The remaining notes are on the crystal's structure and ground state.", "r²SCAN can choose the wrong magnetic order, or give one to a crystal that really has none."], "caution": "The crystal's structure or ground state is in some doubt; see the notes after the results.", "values": {"mean_charges_e": {"Li": 0.92, "Rh": 1.17, "Cl": -0.5}, "charges_of_unlike_sites_e": {"Cl1": -0.43, "Cl2": -0.55, "Cl3": -0.52}, "mean_basin_volumes_Å3": {"Li": 4.0, "Rh": 12.6, "Cl": 29.1}}, "structure": {"cell": {"a": 6.183, "b": 6.636, "c": 11.254, "beta": 122.32}, "sites": [["Li", "4e", 0.3498, 0.1383, 0.8436], ["Rh", "2a", 0, 0, 0], ["Cl", "4e", 0.0946, 0.2061, 0.4299], ["Cl", "4e", 0.2423, 0.6788, 0.4301], ["Cl", "4e", 0.3676, 0.0395, 0.2242]], "relaxed_in": "r²SCAN", "starting_structure": "a calculated one from the Alexandria database"}, "ground_state": {"method": "r²SCAN", "program": "our DFT code", "energy_above_hull_meV_per_atom": 50, "magnetic_order": "antiferromagnetic", "kind_of_order_is_decided_in_this_method": false}, "notes_on_the_results": {"notes": ["The remaining notes are on the crystal's structure and ground state.", "The crystal's relaxation moved far from the starting structure.", "Started from a learned potential's guess instead, DFT relaxes the crystal into another form, with space group Pnnm and 20.98 Å³ per atom, which is 11 meV per atom lower, and which the energy above the hull doesn't count.", "Without a U, the gap in r²SCAN of a compound with moments on an open d shell can be several times too narrow.", "The ground state leaves out spin–orbit coupling, which is strong on Rh, and can change or remove the moments, and with them the order and any gap."]}, "run_times": {"this_property": ["Our DFT code, r²SCAN single point with Bader charges (36 atoms, 48 k-points, spin-polarised): 57 s on 16 vCPUs (Intel Xeon)."]}}